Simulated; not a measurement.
{"title": "NF₃ breaking its N–F bond, on bare Mo(110)", "sort": "an etchant's dissociation", "process": "chemical etching, by neutral molecules or atoms in a vacuum, with no ions, light or solvent", "equation": "the surface + NF₃(g) → F (on 3 Mo) + NF₂ (on 1 Mo)", "notation": "A star marks an atom that is bound to the rest of the solid, a dot a dangling bond, and (g) one molecule or atom in the gas.", "surface": "bare Mo(110).", "molecules": ["NF₃, nitrogen trifluoride"], "series": [{"series": "A molecule breaks one of its bonds on a bare surface (the surface: bare Mo(110))", "what_changes": "the etchant", "here": "NF₃"}, {"series": "A molecule breaks one of its bonds on a bare surface (the etchant: NF₃)", "what_changes": "the surface and its site", "here": "bare Mo(110)"}], "method": {"slab": "The slab was cut from the bulk crystal, with 4 atomic layers. The lowest 2 are held at the bulk's places. For this record DFT relaxed all but the 32 held atoms of the slab's 64 (Mo₆₄), in a periodic cell of 10.89 by 10.89 Å at 109° (1.12 nm²) that is 25 Å high.", "dft": "Plane-wave PAW DFT, with a cutoff of 570 eV (around which the plane waves fade out), a 3×3 mesh of k-points centred on Γ, Gaussian smearing of 0.2 eV and a dipole correction. Each gas is one molecule in a box, at the same cutoff. Structures were converged on r²SCAN+rVV10's own forces, to 0.03 eV/Å unless a doubt says otherwise, by our optimiser, in which a learned potential only chooses the next point. Each energy is then a single point with a search for lower electronic states, magnetic ones included. The values in rev-vdW-DF2 and RPBE are such single points on r²SCAN+rVV10's structures, and not those methods' own minima or saddles. RPBE has no dispersion term, so can put a state that dispersion binds, as it does a large adsorbed molecule, far too high.", "search": "Paths were searched with the potential PET-MAD (PET-MAD-S 1.6, learned from r²SCAN without spin), with D3(BJ) added. From 3 choices of reacting atoms it relaxed 106 poses with the bonds half made, tried to climb from 18 of them to saddles, and drove the bonds from 10 other starts, and found 8 paths, repeats included. The choices were of these sorts: with only F drawn to Mo; with F drawn to Mo and N to Mo. 2 of the lowest paths were then tried in DFT. The record gives one that runs downhill from the gas if there is one, and otherwise the lowest, preferring those without side reactions. Each saddle has a negative curvature in DFT, and was followed down on both sides. A lower path, or another reaction altogether, may exist. Any barrier between the gas and the path's start wasn't searched for in DFT. Beside those counts, a second search from 38 new starts, with another learned potential, offered DFT no further path. The lowest product was sought from poses of the whole gas, and then by 756 relaxations in another learned potential, with the fragments set down at random sites or as in like cases' products. DFT relaxed 3 of the forms that those searches gave, and 1 more, built by rule from this or like cases' products. The times that are listed leave out those searches' runs on the potentials.", "zero_point_terms": "They are harmonic, from the vibrations of 6 atoms at and around the reacting bonds, with all the others held.", "warnings": "The optimiser's points go through the program's interface for dynamics, which can warn of a trajectory's energy whenever the search jumps to an unrelated structure. A real change of electronic state at a given structure shows against its single point, and is then listed as a doubt."}, "known_errors": ["This sort of step hasn't been checked against measurements. Where 17 saddles from the same search were set against experiments, mostly for small molecules on silicon and metals, r²SCAN+rVV10's energy from the gas was off by 0.38 eV on average (70% of their mean size), and too low in 16. In a related check of 14 measured bonds of H, O, Cl and I atoms to metals, r²SCAN+rVV10 overbound by a mean 12% (28% in the four with a halogen), where RPBE erred by 5%.", "In a random 44 steps with a whole barrier, a harder search from another seed moved that by a mean 0.04 eV (3%), and lowered no highest saddle by over 0.05 eV, but in two it found only a barrier 0.3 or 0.5 eV (5 or 48%) higher. Of eight with a partial or stray path, it lowered one by 1.05 eV (75% of those barriers' mean). Of 11 with no barrier, it gave a saddle in one. ", "Energies are electronic ones, extrapolated to no smearing, with no zero-point, thermal or entropy terms and no spin–orbit coupling. They hold for this slab and coverage, and the slab's size wasn't varied for this case."], "reacting_bonds": {"mechanism_searched": "One N–F bond parts. The halves were drawn towards open atoms of the surface, but are free to end anywhere, or to part further.", "site_and_mechanism": "with F drawn to Mo and N to Mo", "bonds_to_break": ["F66–N65"], "pairs_that_the_search_drew_together": ["Mo49–F66", "Mo54–N65"]}, "outcome": "One saddle was found on the path. The lowest product found in which two of the gas's bonds have parted is 2 F (each on 3 Mo) + NF (on 3 Mo). DFT also met a lower product, in which more of the gas's bonds have parted, for a reaction energy of -12.94 eV in r²SCAN+rVV10. The lowest product found with just one bond parted gives -4.44 eV in r²SCAN+rVV10, but has a poor site or pose, and from a better one its fragments parted further as DFT relaxed them.", "values": [{"quantity": "barrier", "definition": "The energy of the saddle less that of the path's start.", "eV": {"r²SCAN+rVV10": 0.04, "rev-vdW-DF2": -0.03, "RPBE": -0.01}, "agreement": "The slab's 2 methods with dispersion lie on both sides of zero, and span 0.07 eV.", "zero_point_term_to_add_eV": {"r²SCAN+rVV10": -0.04}}, {"quantity": "saddle's energy from the gas", "definition": "The energy of the saddle less that of the reactants apart. It's negative where the saddle lies below the gas's level.", "eV": {"r²SCAN+rVV10": -0.46, "rev-vdW-DF2": -0.43, "RPBE": 0.18}, "agreement": "The slab's 2 methods with dispersion agree on the sign, and span 0.03 eV, or 7% of r²SCAN+rVV10's value. RPBE, without dispersion, has the opposite sign to r²SCAN+rVV10.", "zero_point_term_to_add_eV": {"r²SCAN+rVV10": -0.05}}, {"quantity": "reverse barrier", "definition": "The energy of the saddle less that of the path's end.", "eV": {"r²SCAN+rVV10": 3.98, "rev-vdW-DF2": 3.7, "RPBE": 3.53}, "agreement": "The slab's 2 methods with dispersion span 0.28 eV, or 7% of r²SCAN+rVV10's value.", "zero_point_term_to_add_eV": {"r²SCAN+rVV10": -0.02}}, {"quantity": "largest rise", "definition": "Each method's own largest rise from one state to a later one, between the reactants and the products, among the states that it calculated. In r²SCAN+rVV10 it's from the path's start to the saddle.", "eV": {"r²SCAN+rVV10": 0.04, "rev-vdW-DF2": 0.0, "RPBE": 0.19}, "agreement": "The slab's 2 methods with dispersion span 0.04 eV.", "zero_point_term_to_add_eV": {"r²SCAN+rVV10": -0.04}}, {"quantity": "adsorption energy", "definition": "The energy of the path's start less that of the reactants apart. It's negative where the gas binds, before it reacts. Only places near the reacting sites were searched.", "eV": {"r²SCAN+rVV10": -0.5, "rev-vdW-DF2": -0.4, "RPBE": 0.19}, "agreement": "The slab's 2 methods with dispersion agree on the sign, and span 0.10 eV, or 20% of r²SCAN+rVV10's value. RPBE, without dispersion, has the opposite sign to r²SCAN+rVV10.", "zero_point_term_to_add_eV": {"r²SCAN+rVV10": -0.01}}, {"quantity": "reaction energy", "definition": "The energy of the path's end less that of the reactants apart. It's negative where the step releases energy. The product is the minimum in which this path ends, and may not be the lowest.", "eV": {"r²SCAN+rVV10": -4.44, "rev-vdW-DF2": -4.13, "RPBE": -3.35}, "agreement": "The slab's 2 methods with dispersion agree on the sign, and span 0.31 eV, or 7% of r²SCAN+rVV10's value. RPBE, without dispersion, has the same sign as r²SCAN+rVV10.", "zero_point_term_to_add_eV": {"r²SCAN+rVV10": -0.02}}, {"quantity": "reaction energy to the lowest product found", "definition": "The energy of a further splitting, to the lowest product found, which DFT relaxed from a start that was built by rule from this or a like case's product. No path to that product was calculated. This case's series take this value. In it N65 is bonded to F68, Mo54, Mo58 and Mo59; F66 is bonded to Mo51, Mo55 and Mo50; F67 is bonded to Mo57, Mo53 and Mo58.", "eV": {"r²SCAN+rVV10": -9.21, "rev-vdW-DF2": -8.63, "RPBE": -7.49}, "agreement": "The slab's 2 methods with dispersion agree on the sign, and span 0.58 eV, or 6% of r²SCAN+rVV10's value. RPBE, without dispersion, has the same sign as r²SCAN+rVV10."}], "rate_constants": {"about": "log₁₀ of rates in s⁻¹ over one saddle at one site, by harmonic transition-state theory. Each takes its method's energies, and r²SCAN+rVV10's quantum vibrations of the atoms that the zero-point terms cover, with those under 50 cm⁻¹ raised to that. The spread is that of the methods with dispersion. It isn't the whole error, since tunnelling, other paths, anharmonic motion and the other atoms' entropy are left out. None is given where a barrier is too low for the theory, or from a molecule that the method binds by under 3kT. They haven't been checked against measurements, and aren't rates of growth or etching.", "tables": [{"of": "Backwards from the path's end over the saddle.", "rates": [{"celsius": 25, "log10_per_second": {"r²SCAN+rVV10": -54.1, "rev-vdW-DF2": -49.5, "RPBE": -46.6}, "spread_in_decades": 4.6}, {"celsius": 250, "log10_per_second": {"r²SCAN+rVV10": -25.3, "rev-vdW-DF2": -22.6, "RPBE": -21.0}, "spread_in_decades": 2.7}, {"celsius": 600, "log10_per_second": {"r²SCAN+rVV10": -9.9, "rev-vdW-DF2": -8.3, "RPBE": -7.3}, "spread_in_decades": 1.6}]}]}, "notes": ["Where two minima follow each other on the path, the saddle between them wasn't located. They can differ in conformation or in bonding.", "In the potential, 6 of the 8 paths that were found reached the product with no saddle."], "states": {"about": "All of these are r²SCAN+rVV10's, unless a key names another method. An atom's number is its place in the cell, and a bonded neighbour is any atom within about 1.3 times the sum of the covalent radii, which at a saddle can be a mere contact. Energies count from the surface before the step, with any arriving gas far away. An imaginary wavenumber is from DFT's curvature along a direction that the optimiser's model gave, so its size is a lower limit. Where a molecule has no bound empty level, its LUMO is a state of its box. A d band's centre is taken from 10 eV below the Fermi level to 5 eV above. The dipole is the whole cell's, and is positive where its positive end is on top.", "in_order": [{"state": "the surface before the step", "is": "a minimum", "bonded_neighbours_Å": {"Mo49": "10 Mo at 2.65 to 3.15", "Mo54": "10 Mo at 2.65 to 3.14"}, "bader_charges_e": {"Mo49": -0.07, "Mo54": -0.07}, "work_function_eV": 4.74, "d_band_centres_from_the_fermi_level_eV": {"Mo49": -0.34, "Mo54": -0.34}, "dipole_e_Å": 0.08}, {"state": "the arriving gas", "is": "a molecule of NF₃", "lengths_Å": {"F66–N65": 1.38}, "bonded_neighbours_Å": {"N65": "F67 1.38, F68 1.38, F66 1.38", "F66": "N65 1.38"}, "bader_charges_e": {"N65": 0.88, "F66": -0.29}, "homo_lumo_gap_eV": {"r²SCAN+rVV10": 8.08}}, {"state": "the path's start", "is": "a minimum", "energy_eV": -0.5, "lengths_Å": {"F66–N65": 1.41, "Mo49–F66": 5.17, "Mo54–N65": 2.29}, "bonded_neighbours_Å": {"Mo49": "10 Mo at 2.63 to 3.15", "Mo54": "N65 2.29, 10 Mo at 2.72 to 3.16", "N65": "F68 1.39, F67 1.39, F66 1.41, Mo54 2.29", "F66": "N65 1.41"}, "bader_charges_e": {"Mo49": -0.05, "Mo54": 0.1, "N65": 0.68, "F66": -0.3, "sum over the atoms from the gas": -0.21}, "work_function_eV": 4.58, "dipole_e_Å": 0.17}, {"state": "intermediate 1", "is": "a minimum", "energy_eV": -0.5, "lengths_Å": {"F66–N65": 1.39, "Mo49–F66": 4.74, "Mo54–N65": 2.29}}, {"state": "the saddle", "is": "a saddle", "energy_eV": -0.46, "lengths_Å": {"F66–N65": 1.52, "Mo49–F66": 4.6, "Mo54–N65": 2.19}, "imaginary_wavenumber_per_cm": 387, "bonded_neighbours_Å": {"Mo49": "10 Mo at 2.63 to 3.16", "Mo54": "N65 2.19, 10 Mo at 2.72 to 3.16", "N65": "F68 1.38, F67 1.39, F66 1.52, Mo54 2.19", "F66": "N65 1.52"}, "bader_charges_e": {"Mo49": -0.05, "Mo54": 0.14, "N65": 0.58, "F66": -0.35, "sum over the atoms from the gas": -0.35}, "work_function_eV": 4.78, "dipole_e_Å": 0.05}, {"state": "the path's end", "is": "a minimum", "energy_eV": -4.44, "lengths_Å": {"F66–N65": 3.02, "Mo49–F66": 4.55, "Mo54–N65": 1.95}, "bonded_neighbours_Å": {"Mo49": "10 Mo at 2.63 to 3.15", "Mo54": "N65 1.95, 10 Mo at 2.69 to 3.21", "N65": "F67 1.40, F68 1.40, Mo54 1.95", "F66": "Mo51 2.12, Mo50 2.29, Mo55 2.29"}, "bader_charges_e": {"Mo49": -0.03, "Mo54": 0.34, "N65": 0.1, "F66": -0.74, "sum over the atoms from the gas": -1.32}, "work_function_eV": 4.97, "dipole_e_Å": -0.08, "other_bonds_since_the_reactants": "Mo50–F66, Mo51–F66 and Mo55–F66 formed"}]}, "structures": {"about": "Positions in Å of the reacting groups and the atoms that hold them, with the vacuum along +z. The minima and saddles are r²SCAN+rVV10's. The slab is periodic in its plane, so two bonded atoms may be printed a cell apart.", "the path's start": "Mo49 3.63 5.13 12.58; Mo50 2.70 7.70 12.57; Mo51 1.81 10.27 12.59; Mo54 5.45 7.70 12.66; Mo55 4.53 10.29 12.58; N65 5.37 7.83 14.95; F66 5.16 9.11 15.50; F67 6.52 7.44 15.65; F68 4.40 7.10 15.62", "the saddle": "Mo49 3.62 5.13 12.57; Mo50 2.71 7.71 12.58; Mo51 1.81 10.27 12.58; Mo54 5.46 7.70 12.66; Mo55 4.53 10.28 12.58; N65 5.46 7.73 14.85; F66 4.39 8.59 15.50; F67 6.56 8.25 15.53; F68 5.24 6.56 15.56", "the path's end": "Mo49 3.61 5.15 12.57; Mo50 2.74 7.66 12.61; Mo51 1.75 10.31 12.61; Mo54 5.51 7.66 12.75; Mo55 4.58 10.27 12.61; N65 5.43 7.71 14.70; F66 3.02 9.41 14.05; F67 6.01 8.62 15.59; F68 4.75 6.88 15.58"}, "run_times": ["search for the step's paths with the learned potential PET-MAD and D3(BJ) (68 atoms): 1,938 s on 16 vCPUs (Intel Xeon).", "starts for a second search with the learned potential PET-MAD and D3(BJ) (68 atoms): 275 s on 8 vCPUs (AMD EPYC).", "searches for saddles and their ends with a learned potential, and not DFT (68 atoms): 90 s on one shared H100.", "r²SCAN+rVV10 relaxation, with the learned potential PET-MAD choosing the steps, 8 runs (64 to 68 atoms): 146 to 4,998 s each on 16 vCPUs (AMD EPYC, AMD EPYC 9755, Intel Xeon 6975P-C, Intel Xeon Platinum 8488C).", "r²SCAN+rVV10 single point, with a search for lower electronic states, 12 runs (64 to 68 atoms): 626 to 1,329 s each on 16 vCPUs (AMD EPYC, AMD EPYC 9755, Intel Xeon, Intel Xeon 6975P-C).", "r²SCAN+rVV10 relaxation of a molecule in the DFT code, with the learned potential PET-MAD choosing the steps (4 atoms): 17 s on 8 vCPUs (AMD EPYC).", "r²SCAN+rVV10 single point of a molecule in the DFT code, with a search for lower electronic states (4 atoms): 14 s on 8 vCPUs (AMD EPYC).", "r²SCAN+rVV10 search for saddles and their ends in the DFT code, with the learned potential PET-MAD choosing the steps (68 atoms): 11,838 s on 16 vCPUs (Intel Xeon).", "rev-vdW-DF2 single point, with a search for lower electronic states, 2 runs (64 to 68 atoms): 406 to 800 s each on 16 vCPUs (AMD EPYC, AMD EPYC 9755).", "RPBE single point, with a search for lower electronic states, 2 runs (64 to 68 atoms): 626 to 727 s each on 16 vCPUs (AMD EPYC 9755, Intel Xeon).", "rev-vdW-DF2 single point of a molecule in the DFT code, with a search for lower electronic states (4 atoms): 11 s on 8 vCPUs (AMD EPYC).", "RPBE single point of a molecule in the DFT code, with a search for lower electronic states (4 atoms): 6 s on 8 vCPUs (AMD EPYC).", "rev-vdW-DF2 single points on 3 structures in the DFT code, with a search for lower electronic states (68 atoms): 1,142 s on 16 vCPUs (Intel Xeon).", "RPBE single points on 3 structures in the DFT code, with a search for lower electronic states (68 atoms): 1,174 s on 16 vCPUs (Intel Xeon).", "r²SCAN+rVV10 force constants by finite differences in the DFT code, 4 runs (64 to 68 atoms): 347 to 1,627 s each on 16 vCPUs (AMD EPYC, Intel Xeon).", "r²SCAN+rVV10 force constants by finite differences in the DFT code (4 atoms): 47 s on 8 vCPUs (AMD EPYC)."]}